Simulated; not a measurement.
{"formula": "NaPdF3", "space_group": "P2_1/m", "property": "orbital make-up of the electronic states", "method": {"name": "r²SCAN, with Löwdin's projections of the states", "program": "our DFT code", "known_error": "In our tests on 61 crystals, our DFT code and VASP agreed within 0.05 eV on a centre and 1 point on a share nine times in ten, but another choice of orbitals often changes a share by 10 to 60% of itself, and typically moves a centre by 0.1 eV, or by 0.3 for an early metal's d and 0.7 for a metal's p."}, "notes": ["Our DFT code projects the states on free atoms' orbitals, made orthogonal by Löwdin's method, and our own script averages over energy, so counts and shares are approximate.", "A shell's centre is the mean energy of the middle 80% of its filled states, over all its element's atoms, and its marks are the means around their 10% and 90% points. Its count includes its share of the bonds, so a formally empty shell has one too.", "What a shell has below the lowest energy that is counted, as in the 2s bands of N, O and F, is left out, so its count can be short.", "Energies are from the valence-band top, and states are counted down to −12 eV. A shell may have gaps between its marks, so its centre is a mean and needn't be a level. Weight in a distant band can pull a mark far out, and the centre too.", "The shares of the highest filled and the lowest empty state are means over any states that are degenerate with them. Those within 0.3 eV can differ, since a flatter band nearby can outweigh that state.", "The rest of the states lies in shells that aren't named, such as most elements' outer s, or in no orbital, as between the atoms. Most metals' empty p shells aren't projected on, so their neighbours' counts and shares take in part of that weight."], "caution": "The crystal's structure or ground state is in some doubt; see the notes after the results.", "structure": {"cell": {"a": 3.588, "b": 6.426, "c": 6.214, "beta": 101.61}, "sites": [["Na", "2e", 0.2809, 0.25, 0.571], ["Pd", "2a", 0, 0, 0], ["F", "2e", 0.3219, 0.25, 0.9783], ["F", "4f", 0.1913, 0.5211, 0.3187]], "relaxed_in": "r²SCAN", "starting_structure": "a calculated one from the Alexandria database"}, "values": {"filled_shells": {"Pd 4d": {"electrons_per_atom": 8.4, "centre_eV": -1.92, "lower_mark_eV": -6.1, "upper_mark_eV": -0.7}, "F 2p": {"electrons_per_atom": 5.6, "centre_eV": -4.75, "lower_mark_eV": -6.6, "upper_mark_eV": -2.7}}, "shares_within_0.3_eV_of_the_valence_band_top_percent": {"Pd 4d": 81, "F 2p": 13, "the rest": 6}, "shares_within_0.3_eV_of_the_conduction_band_bottom_percent": {"Pd 4d": 64, "F 2p": 29, "the rest": 7}, "shares_of_the_highest_filled_state_percent": {"Pd 4d": 80, "F 2p": 14, "the rest": 6}, "shares_of_the_lowest_empty_state_percent": {"Pd 4d": 66, "F 2p": 27, "the rest": 7}}, "ground_state": {"method": "r²SCAN", "program": "our DFT code", "energy_above_hull_meV_per_atom": 19, "magnetic_order": "none"}, "notes_on_the_results": {"notes": ["The remaining notes are on the crystal's structure and ground state.", "In our tests on compounds of Rh, Ir, Pd, Pt or Au with oxygen or a halogen, so narrow a gap in r²SCAN was typically 45 to 65% narrower than HSE06's, which may itself be too wide."]}, "run_times": {"this_property": ["Our DFT code, r²SCAN single point with density of states (10 atoms, 112 k-points, 1,296-point k-mesh for the density of states): 17 s on 16 vCPUs (Intel Xeon)."]}}